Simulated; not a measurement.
{"formula": "C6H8AuCl5N4", "space_group": "C2/c", "property": "band gap under pressure", "method": {"name": "r²SCAN+rVV10, from cells of slightly less and more volume with the shape and atoms relaxed, at 0 K", "program": "dft", "known_error": "In our tests of r²SCAN on nine mostly stiff crystals without moments, the gap's dE/d ln V was on average 1.0 eV from the measured one and its dE/dP 7 meV per GPa, though a soft crystal's error per GPa can be many times that."}, "notes": ["Its molecules, chains or layers are only weakly bound to one another, so the modulus, and any slope per GPa, is rough.", "The slopes leave out spin–orbit coupling, which can change them."], "caution": "The crystal's structure or ground state is in some doubt; see the notes after the results.", "values": {"gap_slope_with_pressure_meV_per_GPa": -151, "gap_slope_with_log_volume_eV": 2.5, "least_direct_gap_slope_with_log_volume_eV": 2.47, "hydrostatic_bulk_modulus_GPa": 16.5}, "structure": {"cell": {"a": 12.186, "b": 15.914, "c": 7.098, "beta": 109.22}, "sites": [["Au", "4e", 0, 0.068, 0.25], ["C", "8f", 0.1522, 0.2683, 0.7302], ["C", "8f", 0.2049, 0.3659, 0.9676], ["C", "8f", 0.2169, 0.2809, 0.9304], ["N", "8f", 0.1038, 0.3415, 0.6562], ["N", "8f", 0.1371, 0.4004, 0.7985], ["H", "8f", 0.0617, 0.3594, 0.5103], ["H", "8f", 0.107, 0.4613, 0.7718], ["H", "8f", 0.1387, 0.2132, 0.6367], ["H", "8f", 0.2408, 0.4032, 0.1007], ["Cl", "4e", 0, 0.2132, 0.25], ["Cl", "4e", 0, 0.4317, 0.25], ["Cl", "4e", 0, 0.9231, 0.25], ["Cl", "8f", 0.1901, 0.0693, 0.4599]], "relaxed_in": "r²SCAN+rVV10", "starting_structure": "a measured one from the Crystallography Open Database"}, "ground_state": {"method": "r²SCAN+rVV10", "program": "dft", "energy_above_hull_meV_per_atom": 182, "band_gap_eV": 1.99, "band_gap_with_spin_orbit_eV": 2.0, "magnetic_order": "none"}, "notes_on_the_results": {"notes": ["With 2% less and more volume (steps of 0.02 in ln V), and the shape and atoms relaxed, the pressure changes by +0.36 and −0.31 GPa, which is a bulk modulus of 16.5 GPa. Each 1% of volume changes a by 0.70%, b by 0.15% and c by 0.35%, and the angles too.", "The r²SCAN+rVV10 gap changes by −51 meV when squeezed and by +49 meV when stretched, so dE/d ln V is 2.50 eV and dE/dP is −151.3 meV per GPa.", "The least direct gap changes by −51 meV when squeezed and by +48 meV when stretched, so its dE/d ln V is 2.47 eV and its dE/dP is −149.3 meV per GPa.", "The remaining notes are on the crystal's structure and ground state.", "In our tests on crystals of molecules, so narrow a gap in r²SCAN+rVV10 was typically 25 to 40% narrower than HSE06's."]}, "run_times": {"this_property": ["r²SCAN+rVV10 relaxation in a fixed cell, 9 runs (48 atoms, 72 k-points): from 29 s (1 step) to 89 s (6 steps) on 16 vCPUs (Intel Xeon), summing to 8.4 min.", "r²SCAN+rVV10 single point with band energies, 3 runs (48 atoms, 16 k-points, bands at 39 k-points): 18 to 56 s each on 16 vCPUs (Intel Xeon), summing to 95 s.", "Together these used 2.7 vCPU-hours."]}}